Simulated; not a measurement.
{"formula": "PdCuAu4", "space_group": "C2/m", "property": "optical response and colour of a metal", "method": {"name": "r²SCAN", "program": "dft", "known_error": "In our tests on 21 metals, its reflectance near 633 nm missed the measured one by 4 percentage points in the median, but by 19 to 28 in copper, TiN and AuAl₂, and in an earlier test by 38 in VN."}, "notes": ["The spectrum is that of independent particles, without local fields or spin–orbit coupling. The free electrons' damping isn't calculated, but taken as 0.1 eV. The transitions between bands are smeared by 0.1 eV, and their lifetimes, which would smooth peaks and dips, are left out.", "A reflectance is a flat surface's at normal incidence, and the colour is that of its mirror reflection in daylight. They and ε are means over polarisations. The film is free-standing and has that mean ε, and the sunlight is AM1.5G. The sphere is far smaller than the wavelength, and a value for a range is a mean over photon energy.", "r²SCAN puts the filled d bands of Au too high, so any transitions from them begin too low, in a true metal by some tenths of an eV.", "The lowest plasmon is taken as the first energy at which ε₁ rises through zero with an ε₂ under 2, or under 5 if that zero is sharp."], "values": {"unscreened_plasma_energy_of_free_electrons_eV": 7.27, "least_unscreened_plasma_energy_over_polarisations_eV": 6.8, "polarisation_of_plasmon_and_onset": "in the direction in which the crystal conducts best", "lowest_plasmon_eV": null, "interband_onset_eV": null, "reflectance_percent": {"450 nm": 52, "550 nm": 61, "633 nm": 67, "650 nm": 68}, "permittivity_at_633_nm": {"ε1": -10, "ε2": 12}, "interband_ε2": {"0.5 eV": 46, "0.75 eV": 22, "1 eV": 16, "1.25 eV": 13, "1.5 eV": 14, "2 eV": 11, "3 eV": 8.3, "5 eV": 5.0}, "plasmonic_quality_−ε1/ε2_at_633_nm": 0.84, "colour_CIELAB": {"L*": 83, "a*": 1, "b*": 9, "C*": 9}, "sunlight_absorbed_by_an_opaque_piece_percent": 28, "daylight_through_a_10_nm_film_percent": 35, "width_of_hyperbolic_range_eV": 0.0, "absorption_of_a_small_sphere_in_water_um2_per_um3": {"400 to 700 nm": 25, "700 to 1350 nm": 4.2}, "mean_interband_ε2_from_800_to_2500_nm": 19}, "structure": {"cell": {"a": 7.436, "b": 4.761, "c": 5.593, "beta": 98.81}, "sites": [["Pd", "2a", 0, 0, 0], ["Cu", "2c", 0, 0, 0.5], ["Au", "4i", 0.3291, 0, 0.836], ["Au", "4i", 0.3318, 0, 0.3424]], "relaxed_in": "r²SCAN", "starting_structure": "a calculated one from the Alexandria database"}, "ground_state": {"method": "r²SCAN", "program": "dft", "energy_above_hull_meV_per_atom": 43, "magnetic_order": "none"}, "notes_on_the_results": {"notes": ["The free electrons' plasma energy is 7.27 eV (7.6 at 4° from c, 7.4 along b and 6.8 nearly perpendicular to the bc plane). The plasmon is given for light polarised in the direction in which the crystal conducts best. That polarisation's ε₁ first rises through zero at 5.57 eV, but with an ε₂ of 4.4 that is too damped to count as a plasmon. With such a loss a zero counts only if its width is under a fifth of its energy, and this one's width is more than that energy. That polarisation has no plasmon up to 24 eV.", "For light polarised in the direction in which the crystal conducts best, the ε₂ of the transitions between bands is already over 1 at 0.3 eV, the lowest energy that is looked at, so no onset is given.", "At 633 nm, depending on the polarisation, the reflectance runs from 64 to 70%, a contrast of 6 points.", "The absorption of a small sphere of it in water has no strong, clear peak between 0.5 and 5 eV, but rises to 77 μm² per μm³ by 5 eV. The sphere's plasmon needs ε₁ near −3.5 and a small ε₂.", "From 5.22 eV to 5.79 eV, ε₁ is negative for one polarisation and positive for another, and that is the widest of several such stretches. But to count as hyperbolic it has to be larger in size than ε₂ in both, and no such range is 0.05 eV wide. Within that stretch it comes nearest at 5.43 eV, where ε is −0.34 + 4.6i at 35° from c and 0.32 + 4.2i at 43° from a."]}, "run_times": {"this_property": ["r²SCAN single point with independent-particle optics (6 atoms, 594 k-points, 297-point k-mesh for the optics, 93 bands, k·p interpolation between the k-points): 1.7 min on 4 vCPUs (AMD EPYC)."]}}